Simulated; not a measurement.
{"title": "H₂O forming from OH and a neighbouring OH, on bare NiO(100) (after 2 HBr)", "sort": "an anion's removal by a neighbour's proton", "process": "chemical etching, by neutral molecules or atoms in a vacuum, with no ions, light or solvent", "equation": "*OH + *OH → *O + H₂O(g)", "notation": "A star marks an atom that is bound to the rest of the solid, a dot a dangling bond, and (g) one molecule or atom in the gas.", "surface": "bare NiO(100). The surface had already been through *Ni + *O + HBr(g) → *Ni–Br + *O–H. Then came *Ni + *O + HBr(g) → *Ni–Br + *O–H. Each earlier step gave the lowest such product that a search found, whatever its barrier. Their halogens were then tried in other places nearby, which gave no form over 0.1 eV lower.", "series": [{"series": "An anion takes a neighbour's proton and leaves (the earlier steps: 2 × HBr)", "what_changes": "the surface and its site", "here": "bare NiO(100); OH"}], "method": {"slab": "The slab was cut from the bulk crystal, with 3 planes, of which the lowest is held. Its (111) planes of Ni have opposed moments, and the lattice is cubic, at that state's relaxed volume. Its back is bare and relaxed. For this record DFT relaxed all but the 32 held atoms of the slab's 100 (Ni₄₈H₂O₄₈Br₂), in a periodic cell of 11.74 by 11.74 Å at 90° (1.38 nm²) that is 20 Å high.", "dft": "Plane-wave PAW DFT, with a cutoff of 540 eV (around which the plane waves fade out), the Γ point alone, Gaussian smearing of 0.01 eV and a dipole correction. Each gas is one molecule in a box, at the same cutoff. Structures were converged on r²SCAN+rVV10's own forces, to 0.03 eV/Å unless a doubt says otherwise, by our optimiser, in which a learned potential only chooses the next point. Each energy is then a single point with a search for lower electronic states, magnetic ones included. The values in HSE06-D3(BJ), rev-vdW-DF2, RPBE and ωB97M-V are such single points on r²SCAN+rVV10's structures, and not those methods' own minima or saddles. RPBE has no dispersion term, so can put a state that dispersion binds, as it does a large adsorbed molecule, far too high.", "search": "Paths were searched with the potential PET-MAD (PET-MAD-S 1.6, learned from r²SCAN without spin), with D3(BJ) added. From 2 choices of reacting atoms it relaxed 177 poses with the bonds half made, tried to climb from 6 of them to saddles, and drove the bonds from 16 other starts, and found 16 paths, repeats included. 4 of the lowest paths were then tried in DFT. Each saddle has a negative curvature in DFT, and was followed down on both sides. A lower path, or another reaction altogether, may exist. Beside those counts, a second search from 23 new starts, with another learned potential, offered DFT two further paths. The lowest product was also sought by a second search, from new starts. ", "zero_point_terms": "They are harmonic, from the vibrations of 19 atoms at and around the reacting bonds, with all the others held.", "warnings": "The optimiser's points go through the program's interface for dynamics, which can warn of a trajectory's energy whenever the search jumps to an unrelated structure. A real change of electronic state at a given structure shows against its single point, and is then listed as a doubt."}, "known_errors": ["This sort of step hasn't been checked against measurements. Where 17 saddles from the same search were set against experiments, mostly for small molecules on silicon and metals, r²SCAN+rVV10's energy from the gas was off by 0.38 eV on average (70% of their mean size), and too low in 16.", "In a random 44 steps with a whole barrier, a harder search from another seed moved that by a mean 0.04 eV (3%), and lowered no highest saddle by over 0.05 eV, but in two it found only a barrier 0.3 or 0.5 eV (5 or 48%) higher. Of eight with a partial or stray path, it lowered one by 1.05 eV (75% of those barriers' mean). Of 11 with no barrier, it gave a saddle in one. ", "Energies are electronic ones, extrapolated to no smearing, with no zero-point, thermal or entropy terms and no spin–orbit coupling. They hold for this slab and coverage, and the slab's size wasn't varied for this case.", "A surface that earlier steps prepared may not be in its lowest form. "], "doubts": ["No Hubbard U is applied to Ni.", "Some of these results are doubtful; see the notes after them."], "reacting_bonds": {"mechanism_searched": "A proton moves from OH to OH, which leaves as H₂O.", "site_and_mechanism": "directly", "bonds_to_form": ["O81–H100"], "bonds_to_break": ["O82–H100"], "bonds_free_to_break_or_stay": ["O81–Ni66", "O81–Ni73", "O81–Ni74"]}, "outcome": "Two saddles were found on the path. On the way other bonds change, and later change back (in intermediate 1, Br99–H100 formed). Once what leaves is taken away, Br97 moves by 1.5 Å and bonds to Ni77. No path with both motions was calculated, and one may rise higher. A proton is held on the way by the surface's own Br, so the surface helps this path as a base or a relay would. In rev-vdW-DF2 and RPBE, which nearly close this slab's gap, the direct transfer's saddle is 0.3 to 0.4 eV lower than this path's highest. ", "values": [{"quantity": "barrier", "definition": "The energy of saddle 2 less that of the surface before the step. It's the path's largest rise from a minimum to a later saddle.", "eV": {"r²SCAN+rVV10": 1.44, "HSE06-D3(BJ)": 1.57, "rev-vdW-DF2": 1.22, "RPBE": 1.14, "ωB97M-V": 1.68}, "agreement": "The slab's 4 methods with dispersion span 0.46 eV, or 32% of r²SCAN+rVV10's value.", "zero_point_term_to_add_eV": {"r²SCAN+rVV10": -0.18}}, {"quantity": "reverse barrier, with further reactions", "definition": "The energy of saddle 1 less that of intermediate 1. It's the largest such rise on the way back from the path's end. Each method takes its own largest such value, among the sound states that it calculated, so in rev-vdW-DF2, RPBE and ωB97M-V it's from the path's end to saddle 2. It isn't that of the equation as written, since other bonds have changed too (in intermediate 1, Br99–H100 formed).", "eV": {"r²SCAN+rVV10": 0.24, "HSE06-D3(BJ)": 0.25, "rev-vdW-DF2": 0.33, "RPBE": 0.37, "ωB97M-V": 0.15}, "agreement": "The slab's 4 methods with dispersion span 0.18 eV, or 75% of r²SCAN+rVV10's value.", "zero_point_term_to_add_eV": {"r²SCAN+rVV10": 0.0}}, {"quantity": "reaction energy", "definition": "The energy of the products apart less that of the surface before the step. It's negative where the step releases energy. The surface after was relaxed from this path's end, and may not be in its lowest form.", "eV": {"r²SCAN+rVV10": 1.18, "HSE06-D3(BJ)": 1.2, "rev-vdW-DF2": 0.51, "RPBE": 0.08, "ωB97M-V": 1.34}, "agreement": "The slab's 4 methods with dispersion agree on the sign, and span 0.83 eV, or 70% of r²SCAN+rVV10's value. RPBE, without dispersion, has the same sign as r²SCAN+rVV10.", "zero_point_term_to_add_eV": {"r²SCAN+rVV10": -0.08}}, {"quantity": "reaction energy before anything leaves", "definition": "The energy of the path's end less that of the surface before the step.", "eV": {"r²SCAN+rVV10": 1.28, "HSE06-D3(BJ)": 1.39, "rev-vdW-DF2": 0.89, "RPBE": 0.77, "ωB97M-V": 1.53}, "agreement": "The slab's 4 methods with dispersion agree on the sign, and span 0.64 eV, or 50% of r²SCAN+rVV10's value. RPBE, without dispersion, has the same sign as r²SCAN+rVV10.", "zero_point_term_to_add_eV": {"r²SCAN+rVV10": -0.07}}, {"quantity": "desorption energy of what leaves", "definition": "The energy of the products apart less that of the path's end. It includes the surface's relaxation afterwards, and no barrier to it was searched for.", "eV": {"r²SCAN+rVV10": -0.1, "HSE06-D3(BJ)": -0.19, "rev-vdW-DF2": -0.38, "RPBE": -0.69, "ωB97M-V": -0.19}, "agreement": "The slab's 4 methods with dispersion agree on the sign, and span 0.28 eV. RPBE, without dispersion, has the same sign as r²SCAN+rVV10.", "zero_point_term_to_add_eV": {"r²SCAN+rVV10": -0.01}}], "rate_constants": {"about": "log₁₀ of rates in s⁻¹ over one saddle at one site, by harmonic transition-state theory. Each takes its method's energies, and r²SCAN+rVV10's quantum vibrations of the atoms that the zero-point terms cover, with those under 50 cm⁻¹ raised to that. The spread is that of the methods with dispersion. It isn't the whole error, since tunnelling, other paths, anharmonic motion and the other atoms' entropy are left out. None is given where a barrier is too low for the theory, or from a molecule that the method binds by under 3kT. They haven't been checked against measurements, and aren't rates of growth or etching.", "tables": [{"of": "From the surface before the step over saddle 2.", "rates": [{"celsius": 25, "log10_per_second": {"r²SCAN+rVV10": -8.6, "HSE06-D3(BJ)": -10.8, "rev-vdW-DF2": -4.9, "RPBE": -3.5, "ωB97M-V": -12.7}, "spread_in_decades": 7.8}, {"celsius": 250, "log10_per_second": {"r²SCAN+rVV10": 0.7, "HSE06-D3(BJ)": -0.6, "rev-vdW-DF2": 2.8, "RPBE": 3.6, "ωB97M-V": -1.6}, "spread_in_decades": 4.4}, {"celsius": 600, "log10_per_second": {"r²SCAN+rVV10": 5.7, "HSE06-D3(BJ)": 4.9, "rev-vdW-DF2": 7.0, "RPBE": 7.4, "ωB97M-V": 4.3}, "spread_in_decades": 2.7}]}]}, "notes": ["A separate search over sites and conformers found no product of this equation alone that lies more than 0.05 eV below this path's.", "HSE06-D3(BJ)'s values are less sure, since the program warned of the surface before the step, saddle 1, intermediate 1, saddle 2, the path's end and the surface after the step (dispersion reference change).", "D3's coefficients for Ni switch near these structures, by a step of about 0.07 eV for each such atom, so HSE06-D3(BJ)'s values, and any that build on them, are less sure."], "states": {"about": "All of these are r²SCAN+rVV10's, unless a key names another method. An atom's number is its place in the cell, and a bonded neighbour is any atom within about 1.3 times the sum of the covalent radii, which at a saddle can be a mere contact. Energies count from the surface before the step, with any arriving gas far away. An imaginary wavenumber is from DFT's curvature along a direction that the optimiser's model gave, so its size is a lower limit. Stiff vibrations are the harmonic ones above 1300 cm⁻¹, of the atoms around the reacting bonds alone. Atoms' moments are Hirshfeld's. A slab's gap and edges are those of the whole thin slab at its k-points, surface states and underside included, so they aren't the material's own. Where a molecule has no bound empty level, its LUMO is a state of its box. The dipole is the whole cell's, and is positive where its positive end is on top.", "in_order": [{"state": "the surface before the step", "is": "a minimum", "energy_eV": 0.0, "lengths_Å": {"O81–H100": 2.92, "O82–H100": 1.0, "O81–Ni66": 2.18, "O81–Ni73": 2.17, "O81–Ni74": 2.11}, "stiff_vibrations_per_cm": [3061, 3194], "bonded_neighbours_Å": {"Ni66": "O93 2.00, O94 2.02, O50 2.03, O82 2.15, O81 2.18", "Ni73": "O92 2.02, O57 2.05, O84 2.06, O89 2.08, O81 2.17", "Ni74": "O89 2.02, O90 2.03, O81 2.11, O58 2.18, Br99 2.44", "O81": "H98 0.99, Ni74 2.11, Ni73 2.17, Ni66 2.18", "O82": "H100 1.00, Ni67 2.04, Ni66 2.15, Ni75 2.19", "H100": "O82 1.00"}, "bader_charges_e": {"Ni66": 1.24, "Ni73": 1.25, "Ni74": 1.19, "O81": -1.3, "O82": -1.29, "H100": 0.58}, "moments_muB": {"cell": 0.0, "Ni1": 1.61, "Ni10": -1.61, "Ni70": -1.61, "Ni3": 1.6}, "gap_eV": {"r²SCAN+rVV10": 1.69, "HSE06-D3(BJ)": 3.41}, "band_edges_from_the_vacuum_eV": {"r²SCAN+rVV10": {"highest_filled": -6.1, "lowest_empty": -4.41}, "HSE06-D3(BJ)": {"highest_filled": -6.94, "lowest_empty": -3.54}}, "dipole_e_Å": -1.09}, {"state": "the path's start", "is": "a minimum", "energy_eV": 0.0, "lengths_Å": {"O81–H100": 2.92, "O82–H100": 1.0, "O81–Ni66": 2.17, "O81–Ni73": 2.18, "O81–Ni74": 2.11}}, {"state": "saddle 1", "is": "a saddle", "energy_eV": 0.93, "lengths_Å": {"O81–H100": 3.32, "O82–H100": 2.67, "O81–Ni66": 2.17, "O81–Ni73": 2.16, "O81–Ni74": 2.07}, "angles_deg": {"O82–H100–O81": 56, "Ni66–O81–H100": 70, "Ni73–O81–H100": 122, "Ni74–O81–H100": 61}, "imaginary_wavenumber_per_cm": 170, "stiff_vibrations_per_cm": [2567, 3086], "bonded_neighbours_Å": {"Ni66": "O94 2.01, O50 2.03, O93 2.05, O82 2.09, O81 2.17", "Ni73": "O92 2.02, O57 2.04, O84 2.06, O89 2.08, O81 2.16", "Ni74": "O90 2.02, O81 2.07, O89 2.09, O58 2.10, O82 2.11, Br99 2.70", "O81": "H98 1.00, Ni74 2.07, Ni73 2.16, Ni66 2.17", "O82": "Ni34 2.07, Ni67 2.07, Ni66 2.09, Ni75 2.09, Ni74 2.11", "H100": "Br99 1.43"}, "bader_charges_e": {"Ni66": 1.24, "Ni73": 1.25, "Ni74": 1.24, "O81": -1.29, "O82": -1.26, "H100": 0.17}, "moments_muB": {"cell": 0.0, "Ni1": 1.61, "Ni10": -1.61, "Ni3": 1.6, "Ni2": 1.6}, "gap_eV": {"r²SCAN+rVV10": 1.77, "HSE06-D3(BJ)": 3.59}, "dipole_e_Å": -0.44, "other_bonds_since_the_reactants": "Br99–H100 formed"}, {"state": "intermediate 1", "is": "a minimum", "energy_eV": 0.69, "lengths_Å": {"O81–H100": 2.78, "O82–H100": 3.89, "O81–Ni66": 2.17, "O81–Ni73": 2.17, "O81–Ni74": 2.08}, "stiff_vibrations_per_cm": [1594, 3226], "bonded_neighbours_Å": {"Ni66": "O94 2.01, O50 2.03, O93 2.07, O82 2.07, O81 2.17", "Ni73": "O92 2.01, O57 2.03, O89 2.07, O84 2.07, O81 2.17", "Ni74": "O90 2.03, O81 2.08, O89 2.11, O82 2.11, O58 2.13, Br99 2.66", "O81": "H98 0.99, Ni74 2.08, Ni73 2.17, Ni66 2.17, Ni33 2.20", "O82": "Ni34 2.04, Ni67 2.06, Ni66 2.07, Ni75 2.08, Ni74 2.11", "H100": "Br99 1.52"}, "bader_charges_e": {"Ni66": 1.24, "Ni73": 1.24, "Ni74": 1.24, "O81": -1.29, "O82": -1.25, "H100": 0.24}, "moments_muB": {"cell": 0.0, "Ni1": 1.61, "Ni10": -1.61, "Ni3": 1.6, "Ni2": 1.6}, "gap_eV": {"r²SCAN+rVV10": 1.83, "HSE06-D3(BJ)": 3.67}, "dipole_e_Å": -0.52, "other_bonds_since_the_reactants": "Br99–H100 formed"}, {"state": "saddle 2", "is": "a saddle", "energy_eV": 1.44, "lengths_Å": {"O81–H100": 1.37, "O82–H100": 2.9, "O81–Ni66": 2.21, "O81–Ni73": 2.21, "O81–Ni74": 2.27}, "angles_deg": {"O82–H100–O81": 79, "Ni66–O81–H100": 104, "Ni73–O81–H100": 101, "Ni74–O81–H100": 62}, "imaginary_wavenumber_per_cm": 476, "stiff_vibrations_per_cm": [1461, 2591], "bonded_neighbours_Å": {"Ni66": "O94 2.02, O50 2.05, O93 2.07, O82 2.08", "Ni73": "O92 2.02, O57 2.05, O84 2.07, O89 2.08", "Ni74": "O90 1.98, O89 2.09, O82 2.10, O58 2.11, Br99 2.58", "O81": "H98 1.03", "O82": "Ni34 2.03, Ni67 2.08, Ni66 2.08, Ni75 2.09, Ni74 2.10", "H100": "Br99 1.60"}, "bader_charges_e": {"Ni66": 1.24, "Ni73": 1.24, "Ni74": 1.22, "O81": -1.26, "O82": -1.25, "H100": 0.38}, "moments_muB": {"cell": 0.0, "Ni1": 1.61, "Ni9": -1.61, "Ni10": -1.61, "Ni66": -1.61}, "gap_eV": {"r²SCAN+rVV10": 1.63, "HSE06-D3(BJ)": 3.55}, "dipole_e_Å": -0.8, "other_bonds_since_the_reactants": "Br99–H100 formed"}, {"state": "the path's end", "is": "a minimum", "energy_eV": 1.28, "lengths_Å": {"O81–H100": 1.04, "O82–H100": 2.92, "O81–Ni66": 2.29, "O81–Ni73": 2.33, "O81–Ni74": 2.46}, "stiff_vibrations_per_cm": [1595, 2338, 2513], "bonded_neighbours_Å": {"Ni66": "O94 2.01, O50 2.06, O82 2.06, O93 2.07", "Ni73": "O92 2.01, O57 2.06, O84 2.06, O89 2.06", "Ni74": "O90 1.97, O89 2.09, O82 2.11, O58 2.15, Br99 2.46", "O81": "H98 1.04, H100 1.04", "O82": "Ni34 2.02, Ni66 2.06, Ni67 2.07, Ni74 2.11, Ni75 2.11", "H100": "O81 1.04"}, "bader_charges_e": {"Ni66": 1.24, "Ni73": 1.23, "Ni74": 1.18, "O81": -1.29, "O82": -1.24, "H100": 0.57}, "moments_muB": {"cell": 0.0, "Ni1": 1.61, "Ni9": -1.61, "Ni10": -1.61, "Ni66": -1.61}, "gap_eV": {"r²SCAN+rVV10": 1.46, "HSE06-D3(BJ)": 3.36}, "dipole_e_Å": -0.99}, {"state": "the surface after the step", "is": "a minimum", "bonded_neighbours_Å": {"Ni66": "O94 1.99, O93 2.03, O50 2.04, O82 2.09, Br99 2.57", "Ni73": "O92 1.99, O57 2.05, O84 2.07, O89 2.09, Br99 2.56", "Ni74": "O90 1.99, O58 2.05, O89 2.08, O82 2.09, Br99 2.54", "O82": "Ni34 2.04, Ni75 2.08, Ni67 2.09, Ni74 2.09, Ni66 2.09"}, "bader_charges_e": {"Ni66": 1.19, "Ni73": 1.18, "Ni74": 1.18, "O82": -1.25}, "moments_muB": {"cell": 0.0, "Ni10": -1.61, "Ni9": -1.61, "Ni1": 1.6, "Ni2": 1.6}, "gap_eV": {"r²SCAN+rVV10": 1.38, "HSE06-D3(BJ)": 3.25}, "band_edges_from_the_vacuum_eV": {"r²SCAN+rVV10": {"highest_filled": -5.35, "lowest_empty": -3.97}, "HSE06-D3(BJ)": {"highest_filled": -6.25, "lowest_empty": -3.0}}, "dipole_e_Å": -0.61, "other_bonds_since_the_reactants": "Ni65–Br99, Ni66–Br99, Ni73–Br99 and Ni77–Br97 formed"}, {"state": "the leaving gas", "is": "a molecule of H₂O", "lengths_Å": {"O81–H100": 0.96}, "stiff_vibrations_per_cm": [1642, 3810, 3910], "bonded_neighbours_Å": {"O81": "H100 0.96, H98 0.96", "H100": "O81 0.96"}, "bader_charges_e": {"O81": -1.14, "H100": 0.57}, "homo_lumo_gap_eV": {"r²SCAN+rVV10": 7.22, "HSE06-D3(BJ)": 7.97}}]}, "structures": {"about": "Positions in Å of the reacting groups and the atoms that hold them, with the vacuum along +z. The minima and saddles are r²SCAN+rVV10's. The slab is periodic in its plane, so two bonded atoms may be printed a cell apart.", "the path's start": "Ni34 13.21 4.39 8.04; O50 11.77 2.94 8.09; O57 14.65 0.02 8.07; O58 14.63 2.92 8.11; Ni66 11.59 2.93 10.12; Ni67 11.64 5.95 10.12; Ni73 14.70 -0.06 10.12; Ni74 14.84 2.93 10.27; Ni75 14.71 5.92 10.12; O81 13.25 1.55 10.32; O82 13.06 4.49 10.33; O84 13.22 -1.48 10.07; O89 16.17 1.42 10.09; O90 16.16 4.45 10.04; O92 16.14 -1.48 10.10; O93 10.21 1.49 10.06; O94 10.22 4.41 10.11; H98 13.10 1.39 11.29; Br99 14.64 3.35 12.67; H100 13.31 4.30 11.28", "saddle 1": "Ni34 13.21 4.40 8.07; O50 11.76 2.92 8.07; O57 14.65 0.02 8.07; O58 14.64 2.91 8.10; Ni66 11.66 2.98 10.10; Ni67 11.71 5.88 10.10; Ni73 14.71 -0.06 10.11; Ni74 14.74 3.00 10.20; Ni75 14.66 5.88 10.10; O81 13.27 1.54 10.30; O82 13.17 4.41 10.14; O84 13.22 -1.48 10.08; O89 16.15 1.45 10.12; O90 16.16 4.43 10.08; O92 16.14 -1.48 10.11; O93 10.24 1.49 10.06; O94 10.24 4.41 10.11; H98 13.06 1.33 11.26; Br99 14.74 3.21 12.89; H100 13.46 3.81 12.72", "saddle 2": "Ni34 13.21 4.40 8.06; O50 11.77 2.90 8.09; O57 14.64 0.03 8.09; O58 14.64 2.90 8.11; Ni66 11.68 2.97 10.14; Ni67 11.72 5.87 10.10; Ni73 14.69 -0.04 10.14; Ni74 14.80 3.06 10.20; Ni75 14.66 5.89 10.10; O81 13.23 1.50 10.74; O82 13.19 4.40 10.10; O84 13.21 -1.47 10.09; O89 16.13 1.46 10.09; O90 16.18 4.46 10.06; O92 16.12 -1.47 10.10; O93 10.24 1.48 10.08; O94 10.26 4.40 10.10; H98 12.73 1.02 11.50; Br99 14.79 2.97 12.78; H100 13.89 2.12 11.76", "the path's end": "Ni34 13.21 4.39 8.07; O50 11.77 2.89 8.10; O57 14.63 0.03 8.10; O58 14.64 2.90 8.11; Ni66 11.67 2.97 10.15; Ni67 11.73 5.87 10.10; Ni73 14.70 -0.05 10.15; Ni74 14.84 3.09 10.24; Ni75 14.67 5.89 10.11; O81 13.17 1.48 11.03; O82 13.18 4.39 10.09; O84 13.20 -1.46 10.10; O89 16.12 1.45 10.09; O90 16.20 4.49 10.02; O92 16.12 -1.47 10.10; O93 10.25 1.47 10.08; O94 10.26 4.39 10.10; H98 12.61 0.93 11.72; Br99 15.00 3.20 12.69; H100 13.73 2.03 11.71"}, "notes_on_the_results": {"doubts": ["The products apart lie below the path's end, so the surface or the molecule has rearranged, and the desorption energy is no plain binding energy.", "By the surface after the step, Ni77–Br97 formed too. The equation doesn't show that, and the energies include it."]}, "run_times": ["search for the lowest product with the learned potential PET-MAD and D3(BJ), 3 runs (98 to 100 atoms): 177 to 263 s each on 16 vCPUs (AMD EPYC, Intel Xeon).", "r²SCAN+rVV10 relaxation, with the learned potential PET-MAD choosing the steps, 17 runs (96 to 100 atoms): 171 to 1,110 s each on 16 vCPUs (AMD EPYC, AMD EPYC 9755, Intel Xeon).", "r²SCAN+rVV10 single point, with a search for lower electronic states, 24 runs (96 to 100 atoms): 362 to 1,066 s each on 16 vCPUs (AMD EPYC, AMD EPYC 9755, Intel Xeon, Intel Xeon 6975P-C, Intel Xeon Platinum 8375C).", "r²SCAN+rVV10 relaxation of a molecule in the DFT code, with the learned potential PET-MAD choosing the steps, 3 runs (2 to 3 atoms): 13 to 45 s each on 8 vCPUs (AMD EPYC, AMD EPYC 9755, Intel Xeon).", "r²SCAN+rVV10 single point of a molecule in the DFT code, with a search for lower electronic states, 3 runs (2 to 3 atoms): 16 to 42 s each on 8 vCPUs (AMD EPYC, AMD EPYC 9755, Intel Xeon).", "relaxations with the learned potential PET-MAD and D3(BJ), 3 runs (97 to 100 atoms): 166 to 523 s each on 8 vCPUs (AMD EPYC).", "search for the step's paths with the learned potential PET-MAD and D3(BJ) (100 atoms): 1,280 s on 16 vCPUs (AMD EPYC).", "starts for a second search with the learned potential PET-MAD and D3(BJ) (100 atoms): 343 s on 8 vCPUs (AMD EPYC).", "searches for saddles and their ends with a learned potential, and not DFT (100 atoms): 24 s on one shared H100.", "single points on a second search's paths with the learned potential PET-MAD and D3(BJ) (100 atoms): 97 s on 4 vCPUs (AMD EPYC).", "r²SCAN+rVV10 search for saddles and their ends in the DFT code, with the learned potential PET-MAD choosing the steps (100 atoms): 8,425 s on 16 vCPUs (Intel Xeon).", "first guesses at the step's saddles with the learned potential PET-MAD and D3(BJ) (100 atoms): 372 s on 16 vCPUs (AMD EPYC).", "relaxations with a learned potential, and not DFT (97 atoms): 9 s on one shared H100.", "checks of the proposed structures with the learned potential PET-MAD and D3(BJ) (100 atoms): 51 s on 8 vCPUs (AMD EPYC).", "rev-vdW-DF2 single point of a molecule in the DFT code, with a search for lower electronic states, 2 runs (3 atoms): 14 to 18 s each on 8 vCPUs (AMD EPYC 9755, Intel Xeon).", "RPBE single point of a molecule in the DFT code, with a search for lower electronic states, 2 runs (3 atoms): 10 s each on 8 vCPUs (AMD EPYC 9755, Intel Xeon).", "HSE06-D3(BJ) single point of a molecule in the DFT code, with a search for lower electronic states, 2 runs (3 atoms): 18 to 22 s each on 8 vCPUs (AMD EPYC 9755, Intel Xeon).", "ωB97M-V single point of a molecule in the DFT code, with a search for lower electronic states, 2 runs (3 atoms): 58 to 63 s each on 8 vCPUs (AMD EPYC 9755).", "rev-vdW-DF2 single point, with a search for lower electronic states, 2 runs (100 atoms): 485 to 701 s each on 16 vCPUs (AMD EPYC 9755).", "RPBE single point, with a search for lower electronic states, 2 runs (100 atoms): 326 to 413 s each on 16 vCPUs (AMD EPYC 9755, Intel Xeon).", "HSE06-D3(BJ) single point, with a search for lower electronic states, 2 runs (100 atoms): 19 to 20 s each on one H100.", "ωB97M-V single point, with a search for lower electronic states, 2 runs (100 atoms): 50 to 59 s each on one H100.", "rev-vdW-DF2 single points on 3 structures in the DFT code, with a search for lower electronic states (100 atoms): 1,776 s on 16 vCPUs (Intel Xeon).", "RPBE single points on 3 structures in the DFT code, with a search for lower electronic states (100 atoms): 1,851 s on 16 vCPUs (Intel Xeon).", "HSE06-D3(BJ) single points on 3 structures in the DFT code, with a search for lower electronic states (100 atoms): 65 s on one H100.", "ωB97M-V single points on 3 structures in the DFT code, with a search for lower electronic states (100 atoms): 163 s on one H100.", "r²SCAN+rVV10 force constants by finite differences in the DFT code, 9 runs (97 to 100 atoms): 2,287 to 3,951 s each on 16 vCPUs (AMD EPYC, AMD EPYC 9755, Intel Xeon).", "r²SCAN+rVV10 force constants by finite differences in the DFT code, 2 runs (3 atoms): 53 to 69 s each on 8 vCPUs (AMD EPYC 9755).", "r²SCAN+rVV10 search for a saddle and its ends in the DFT code, with the learned potential PET-MAD choosing the steps, 2 runs (100 atoms): 972 to 1,663 s each on 16 vCPUs (AMD EPYC 9755, Intel Xeon 6975P-C).", "rev-vdW-DF2 single points on 4 structures in the DFT code, with a search for lower electronic states (100 atoms): 2,346 s on 16 vCPUs (AMD EPYC 9755).", "RPBE single points on 4 structures in the DFT code, with a search for lower electronic states (100 atoms): 1,758 s on 16 vCPUs (AMD EPYC 9755).", "HSE06-D3(BJ) single points on 4 structures in the DFT code, with a search for lower electronic states (100 atoms): 78 s on one H100.", "ωB97M-V single points on 4 structures in the DFT code, with a search for lower electronic states (100 atoms): 185 s on one H100."]}